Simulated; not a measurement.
{"material": "amorphous SiO₂/largely crystalline HfO₂ with an oxide layer of 50% Ca and 50% Nb, at 3.6×10¹⁴ cations/cm²", "family": "thinner and thicker dipole layers between amorphous silica and largely crystalline hafnia", "design": {"dopant": "Ca", "codopant": "Nb", "share": 50, "cations": 4}, "added_cations_1e14_per_cm2": {"Ca": 1.81, "Nb": 1.81}, "method": "Learned potentials made this structure. NEP89 quenched the two films, and PET-MAD relaxed them, and then, with every mass set to 25 u, melted the middle of the stack at 5000 K, held it at 3200 K for 4.5 ps, cooled it to 1400 K in 9 ps and then to 100 K, and relaxed it. r²SCAN at 500 eV (PAW, Γ point, dipole correction) then relaxed it for up to 12 steps, towards 0.12 eV/Å. Atoms tagged 0 stayed where the potentials put them, and those tagged 2 moved as one body. The undoped stacks' and crystalline oxides' values were calculated beforehand in the DFT code, with the same PAW files. A threshold shift is the vacuum step of a blank, which is the same stack with a layer of HfO₂, less this stack's. The blank's layer has as many cations as this one. What HSE06 adds to the blank is taken from a blank with eight. No cell was tested for whether bonds still join the silica to the hafnia.", "check_against_measurements": "At this dose the method failed its check. With La, Al and Y, mean shifts from the blank were 0.165 V off, where predicting no shift gives 0.166, though the three came out in the measured order. From the stack with no layer, which wasn't the check's zero, they were 0.05 V off. The measured values were interpolated or scaled from other doses, and the other elements and quantities are unchecked at this one. No measured shift was compared for Ca. No measured shift was compared for Nb.", "limits": "There is no silicon channel, gate metal or fixed charge, and the layer was put at the interface by hand. The potentials have no explicit long-range electrostatics. PET-MAD's energies favour large dipoles more than r²SCAN's do, so it probably exaggerates differences between layers. The slab's free faces can set its gap. The melt's height is fixed by an assumed volume for each oxide, which the added thickness mostly repeats.", "note": "This is one small glass. Its step scatters from glass to glass by 0.6 to 1.2 V, depending on the layer, so only the mean of many is a prediction. A state's shares are as the DFT code divides it among the atoms, and another division would give other shares.", "zero_of_the_shifts": "The blank only adds HfO₂ to HfO₂, which should shift nothing, yet its vacuum step lies 0.21 ± 0.05 V from that of the stack with no layer, for an unknown cause. So the zero of these shifts is unsure by about that much, and those from the blank were mostly more negative than the measured ones.", "threshold_shift_of_all_cells_V": {"mean": -0.224, "standard_error": 0.067, "cells": 128, "mean_from_the_stack_with_no_layer": -0.011}, "r2SCAN": {"vacuum_step_hafnia_less_silica_eV": -1.473, "slab_gap_eV": 3.73, "highest_filled_state_shares": {"O": 0.95, "Si": 0.01, "Hf": 0.03, "Nb": 0.0, "Ca": 0.01}, "lowest_empty_state_shares": {"O": 0.31, "Si": 0.01, "Hf": 0.11, "Nb": 0.57, "Ca": 0.01}, "threshold_shift_V": 1.148, "largest_force_left_eV_per_angstrom": 0.109, "dopants": {"Ca": {"effective_coordination_number": 5.15, "oxygen_bond_angstrom": 2.353, "share_of_its_oxygens_on_Si": 0.75, "share_of_its_oxygens_on_Hf": 0.58}, "Nb": {"effective_coordination_number": 4.07, "oxygen_bond_angstrom": 1.883, "share_of_its_oxygens_on_Si": 0.5, "share_of_its_oxygens_on_Hf": 0.5}}, "Si_O_Si_bridges": 39, "oxygens_on_one_Si": 18, "O_O_bonds": 0}, "structure_from_the_learned_potentials": {"cell_angstrom": [10.5, 10.5, 28.0], "elements": "O Si O O O O Si O O O Si O O O Si O O Si O Si O Si O O O Si O Si Si O Si Si O O O O Si O O O O O Si O O O O O Si Si Si Si O O O O O O O O Si O O Si Si Si O O Si O Si O Hf O O O Hf Hf Hf O O O Hf Hf O O O Hf Hf O O Hf O O O O Hf O O Hf Hf Hf O O O O O O Hf O Hf O O O O O Hf O Hf Hf O Hf O Hf O O O O O O Hf O Hf O O O O O Hf Hf O O O O O O O O O Nb O Nb O Ca Ca", "tags": "10101111011001011011101010001011110111000010000100101010010000010110110022222221112212211212111112211222112221112121212121212121221122121211121111111111111", "positions_angstrom": [[5.057, 3.048, 15.422], [9.276, 6.598, 8.832], [0.211, 4.577, 11.088], [2.996, 5.014, 5.115], [6.843, 3.264, 10.798], [0.727, 7.034, 11.742], [10.042, 5.983, 11.579], [0.512, 2.373, 14.186], [1.563, 6.036, 6.846], [8.932, 6.306, 10.38], [1.311, 1.715, 12.892], [9.256, 2.443, 7.4], [2.486, 1.594, 8.839], [7.646, 2.508, 16.213], [8.118, 1.306, 7.288], [7.463, 0.797, 11.164], [5.476, 4.547, 12.666], [5.619, 5.34, 8.386], [3.455, 0.565, 11.144], [2.651, 0.258, 9.784], [9.576, 9.074, 12.141], [3.418, 9.474, 7.369], [4.228, 3.01, 10.964], [8.483, 7.932, 8.314], [2.874, 2.194, 13.103], [4.455, 5.193, 5.818], [5.246, 6.572, 5.456], [1.819, 4.564, 6.182], [8.773, 3.609, 16.378], [4.248, 5.209, 7.476], [3.993, 1.783, 12.009], [0.196, 3.206, 10.277], [1.338, 9.936, 10.216], [2.994, 8.554, 12.718], [0.328, 7.123, 8.778], [7.225, 9.973, 13.397], [1.185, 2.89, 15.602], [3.613, 6.443, 14.327], [0.644, 3.569, 8.687], [4.739, 2.2, 7.532], [10.146, 8.079, 6.404], [4.772, 8.794, 6.793], [6.908, 0.892, 12.663], [6.522, 4.073, 7.867], [7.016, 1.912, 6.255], [3.622, 9.763, 8.972], [6.17, 6.789, 7.914], [5.368, 1.336, 12.731], [5.922, 2.996, 6.776], [5.887, 7.631, 6.54], [7.696, 2.002, 10.119], [8.675, 8.676, 6.888], [1.945, 4.254, 15.336], [8.685, 10.321, 6.937], [9.194, 2.576, 10.145], [0.257, 4.085, 6.079], [2.465, 3.141, 6.704], [9.386, 9.802, 14.674], [2.119, 8.528, 7.222], [7.323, 1.287, 8.703], [10.026, 3.853, 7.533], [3.101, 0.407, 6.636], [5.366, 3.873, 5.516], [8.645, 9.086, 13.403], [0.922, 7.451, 7.285], [5.418, 4.078, 11.116], [5.347, 5.237, 9.977], [9.201, 5.213, 7.933], [3.412, 8.137, 14.202], [8.068, 7.71, 14.0], [3.167, 1.871, 7.384], [7.318, 8.254, 6.05], [9.691, 2.457, 21.355], [8.336, 9.461, 22.816], [3.085, 5.957, 22.826], [8.336, 5.956, 22.817], [9.704, 5.956, 21.349], [7.034, 4.204, 22.455], [9.704, 9.458, 21.347], [4.248, 9.259, 19.155], [4.117, 0.578, 17.241], [9.793, 5.994, 19.305], [1.789, 7.706, 22.456], [7.041, 7.707, 22.447], [1.823, 3.121, 18.631], [8.277, 0.721, 20.865], [5.886, 2.459, 22.884], [2.208, 6.261, 15.935], [8.14, 7.603, 18.662], [3.028, 4.199, 20.875], [2.038, 8.241, 15.119], [1.781, 0.709, 22.463], [8.746, 4.48, 15.059], [4.182, 2.385, 19.037], [9.755, 2.433, 19.26], [10.383, 3.311, 16.616], [8.034, 0.667, 15.345], [0.634, 2.457, 22.885], [5.556, 4.204, 21.071], [5.579, 2.043, 17.185], [3.514, 4.44, 18.422], [4.452, 5.957, 21.353], [0.308, 4.204, 21.072], [5.896, 5.962, 22.875], [0.258, 6.467, 15.235], [3.915, 5.174, 16.52], [3.04, 7.709, 20.871], [5.555, 0.711, 21.071], [4.439, 2.458, 21.362], [1.715, 9.78, 18.325], [2.581, 1.147, 18.436], [4.64, 8.85, 14.99], [5.897, 9.456, 22.877], [8.587, 4.343, 17.798], [5.566, 7.709, 21.059], [6.369, 0.272, 16.268], [7.034, 0.71, 22.454], [1.818, 1.624, 16.424], [4.451, 9.459, 21.355], [1.149, 8.969, 11.928], [3.077, 2.46, 22.844], [5.018, 9.199, 16.962], [8.278, 4.198, 20.867], [0.154, 4.309, 18.606], [0.644, 5.96, 22.88], [3.987, 6.076, 19.325], [3.085, 9.46, 22.827], [6.682, 8.63, 17.849], [0.308, 0.711, 21.072], [3.026, 0.721, 20.876], [7.052, 4.246, 19.118], [5.55, 4.013, 17.909], [1.783, 4.204, 22.462], [8.328, 2.459, 22.835], [1.648, 5.634, 17.888], [0.318, 7.708, 21.062], [6.433, 5.542, 15.023], [8.291, 7.709, 20.862], [8.671, 0.817, 18.734], [2.739, 8.077, 18.86], [9.193, 9.4, 19.212], [0.644, 9.454, 22.878], [6.992, 1.928, 18.694], [8.645, 6.979, 16.763], [9.208, 5.689, 12.92], [9.333, 0.587, 16.88], [0.928, 2.179, 11.345], [6.93, 6.123, 19.216], [7.791, 1.869, 13.618], [8.975, 6.42, 15.033], [3.503, 7.711, 17.116], [4.858, 4.813, 14.816], [1.155, 0.144, 13.143], [7.712, 4.092, 13.072], [0.849, 10.07, 15.8]]}, "structure_after_r2SCAN": {"cell_angstrom": [10.5, 10.5, 28.0], "elements": "O Si O O O O Si O O O Si O O O Si O O Si O Si O Si O O O Si O Si Si O Si Si O O O O Si O O O O O Si O O O O O Si Si Si Si O O O O O O O O Si O O Si Si Si O O Si O Si O Hf O O O Hf Hf Hf O O O Hf Hf O O O Hf Hf O O Hf O O O O Hf O O Hf Hf Hf O O O O O O Hf O Hf O O O O O Hf O Hf Hf O Hf O Hf O O O O O O Hf O Hf O O O O O Hf Hf O O O O O O O O O Nb O Nb O Ca Ca", "tags": "10101111011001011011101010001011110111000010000100101010010000010110110022222221112212211212111112211222112221112121212121212121221122121211121111111111111", "positions_angstrom": [[5.051, 3.223, 15.317], [9.276, 6.598, 8.832], [0.256, 4.64, 11.06], [2.996, 5.014, 5.115], [6.794, 3.295, 10.766], [0.727, 7.13, 11.697], [10.076, 6.042, 11.547], [0.456, 2.509, 14.108], [1.563, 6.036, 6.846], [8.927, 6.319, 10.374], [1.279, 1.796, 12.865], [9.256, 2.443, 7.4], [2.486, 1.594, 8.839], [7.648, 2.671, 16.11], [8.118, 1.306, 7.288], [7.438, 0.843, 11.141], [5.459, 4.621, 12.622], [5.619, 5.34, 8.386], [3.447, 0.612, 11.129], [2.655, 0.266, 9.775], [9.556, 9.222, 12.106], [3.418, 9.474, 7.369], [4.174, 3.076, 10.945], [8.483, 7.932, 8.314], [2.841, 2.26, 13.077], [4.455, 5.193, 5.818], [5.246, 6.572, 5.456], [1.819, 4.564, 6.182], [8.768, 3.773, 16.298], [4.248, 5.209, 7.476], [3.957, 1.844, 11.987], [0.181, 3.259, 10.269], [1.312, 9.987, 10.186], [3.034, 8.703, 12.55], [0.328, 7.123, 8.778], [7.197, 10.098, 13.392], [1.164, 3.082, 15.489], [3.642, 6.626, 14.197], [0.644, 3.569, 8.687], [4.739, 2.2, 7.532], [10.146, 8.079, 6.404], [4.772, 8.794, 6.793], [6.875, 0.993, 12.626], [6.522, 4.073, 7.867], [7.016, 1.912, 6.255], [3.622, 9.763, 8.972], [6.17, 6.789, 7.914], [5.337, 1.429, 12.713], [5.922, 2.996, 6.776], [5.887, 7.631, 6.54], [7.677, 2.049, 10.102], [8.675, 8.676, 6.888], [1.904, 4.445, 15.169], [8.685, 10.321, 6.937], [9.157, 2.672, 10.153], [0.257, 4.085, 6.079], [2.465, 3.141, 6.704], [9.33, 9.827, 14.67], [2.119, 8.528, 7.222], [7.323, 1.287, 8.703], [10.026, 3.853, 7.533], [3.101, 0.407, 6.636], [5.366, 3.873, 5.516], [8.602, 9.186, 13.352], [0.922, 7.451, 7.285], [5.383, 4.119, 11.087], [5.327, 5.283, 9.966], [9.201, 5.213, 7.933], [3.44, 8.312, 14.044], [7.998, 7.777, 13.824], [3.167, 1.871, 7.384], [7.318, 8.254, 6.05], [9.658, 2.689, 21.213], [8.303, 9.692, 22.674], [3.052, 6.188, 22.684], [8.302, 6.188, 22.675], [9.67, 6.187, 21.206], [7.001, 4.436, 22.313], [9.67, 9.69, 21.205], [4.214, 9.486, 19.008], [4.102, 0.787, 17.092], [9.778, 6.223, 19.165], [1.756, 7.938, 22.314], [7.007, 7.939, 22.305], [1.811, 3.333, 18.505], [8.244, 0.952, 20.723], [5.853, 2.69, 22.742], [2.186, 6.457, 15.781], [8.107, 7.825, 18.528], [2.994, 4.431, 20.732], [2.037, 8.418, 14.915], [1.748, 0.94, 22.321], [8.742, 4.649, 14.987], [4.166, 2.591, 18.896], [9.743, 2.644, 19.127], [10.381, 3.503, 16.518], [8.042, 0.809, 15.262], [0.6, 2.689, 22.743], [5.523, 4.436, 20.929], [5.567, 2.245, 17.069], [3.496, 4.659, 18.279], [4.418, 6.189, 21.211], [0.274, 4.436, 20.93], [5.862, 6.194, 22.733], [0.228, 6.696, 15.144], [3.876, 5.354, 16.377], [3.007, 7.941, 20.729], [5.522, 0.943, 20.929], [4.406, 2.69, 21.22], [1.691, 9.999, 18.174], [2.567, 1.354, 18.296], [4.641, 9.054, 14.845], [5.864, 9.687, 22.735], [8.57, 4.543, 17.692], [5.533, 7.94, 20.917], [6.384, 0.455, 16.2], [7.001, 0.941, 22.312], [1.813, 1.827, 16.304], [4.418, 9.69, 21.213], [1.127, 9.061, 11.908], [3.044, 2.692, 22.702], [4.986, 9.41, 16.819], [8.245, 4.43, 20.724], [0.146, 4.529, 18.485], [0.611, 6.192, 22.737], [3.958, 6.305, 19.177], [3.052, 9.692, 22.685], [6.634, 8.811, 17.711], [0.274, 0.943, 20.93], [2.993, 0.952, 20.734], [7.016, 4.479, 18.988], [5.523, 4.23, 17.777], [1.749, 4.436, 22.32], [8.294, 2.69, 22.692], [1.632, 5.838, 17.739], [0.285, 7.939, 20.92], [6.435, 5.692, 14.924], [8.258, 7.941, 20.72], [8.648, 1.047, 18.597], [2.721, 8.289, 18.717], [9.145, 9.626, 19.07], [0.61, 9.686, 22.736], [6.979, 2.168, 18.583], [8.594, 7.166, 16.65], [9.252, 5.767, 12.888], [9.368, 0.812, 16.762], [0.894, 2.216, 11.32], [6.907, 6.349, 19.103], [7.775, 1.999, 13.533], [8.946, 6.577, 14.936], [3.451, 7.924, 16.963], [4.856, 4.986, 14.694], [1.125, 0.232, 13.157], [7.713, 4.212, 13.016], [0.854, 10.237, 15.682]]}, "run_times": ["melt and quench of 2 cells with the learned potential PET-MAD, 64 runs (155 atoms): 2,238 to 5,243 s each on 4 vCPUs (AMD EPYC, Intel Xeon).", "r²SCAN relaxation, 128 runs (155 atoms): 98 to 640 s each on 16 vCPUs (AMD EPYC, Intel Xeon).", "HSE06 single point, 4 runs (155 atoms): 400 to 647 s each on 16 vCPUs (AMD EPYC)."]}